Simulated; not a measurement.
{"formula": "Li2ScIrO6", "space_group": "P2_1/c", "property": "relaxed structure and formation energy", "method": {"name": "r²SCAN", "program": "Our DFT code, and our DFT code for spin–orbit coupling, in r²SCAN's locally collinear form", "known_error": "On oxides and halides in our tests, it missed measured formation enthalpies by 0.07 eV per atom and volumes by 1% on average. Its competing phases and elements may have used any of our builds. Put on one zero, their energies agreed within 0.13 meV per atom in nine of ten, but about one magnetic run in fifty ended in another state."}, "notes": ["A learned potential took the relaxation's first steps, and DFT finished it. No distortion of lower symmetry was looked for, except any that an order of spins or orbitals brings, so the crystal may be unstable against one.", "The values with spin–orbit coupling rest on a further run, with no atom moved and the spins started along c. All the others leave it out. In our tests on six compounds, our DFT code and VASP differed by 0.01 eV per atom on average in the coupling's effect on the formation energy.", "The hull is built from a list of measured and predicted phases of these elements, in the same method. Most of those were relaxed by a learned potential and then loosely by DFT, which in a few left the potential's cell as it was.", "In our tests the cohesive energies of 22 transition metals missed by 0.4 eV per atom on average, and a compound carries its elements' errors in proportion.", "A label such as O1 counts that element's sites, in the structure's order.", "The formation energy is relative to bcc Li, hcp Sc (ferromagnetic in r²SCAN, unlike the real metal; the moments lower that metal by about 40 meV per Sc atom), fcc Ir and O₂ molecules.", "Our list of phases has no other structure of this formula, so none was compared.", "Without a U, r²SCAN can turn an insulating oxide or halide with moments into a metal.", "The magnetic orders were compared without spin–orbit coupling, which is strong on Ir, and can change which is lowest.", "r²SCAN can give a metal moments that are too large, or that the real one lacks, and can choose the wrong order."], "caution": "Some of these results are doubtful; see the notes after them.", "structure": {"cell": {"a": 5.154, "b": 5.293, "c": 9.072, "beta": 124.32}, "sites": [["Li", "4e", 0.2384, 0.0288, 0.7466], ["Sc", "2a", 0, 0, 0], ["Ir", "2d", 0.5, 0, 0.5], ["O", "4e", 0.1452, 0.0538, 0.2627], ["O", "4e", 0.2475, 0.6661, 0.0594], ["O", "4e", 0.4121, 0.1907, 0.0664]], "relaxed_in": "r²SCAN", "before_relaxation": {"source": "a calculated one from the Alexandria database", "space_group": "P2_1/c", "cell": {"a": 5.221, "b": 5.356, "c": 9.187, "beta": 124.33}, "sites": [["Li", "4e", 0.241, 0.0304, 0.7484], ["Sc", "2a", 0, 0, 0], ["Ir", "2d", 0.5, 0, 0.5], ["O", "4e", 0.1462, 0.0489, 0.2617], ["O", "4e", 0.2452, 0.6671, 0.0579], ["O", "4e", 0.4048, 0.1907, 0.0631]]}}, "values": {"formation_energy_eV_per_atom": -1.874, "energy_above_hull_meV_per_atom": 84, "cohesive_energy_eV_per_atom": 5.01, "band_gap_eV": 0.0, "states_at_fermi_level_per_eV_per_atom": 0.24, "unenhanced_sommerfeld_coefficient_mJ_per_K2_per_mol_of_atoms": 0.57, "density_g_per_cm3": 5.64, "volume_Å3_per_atom": 10.22, "magnetic_order": "antiferromagnetic", "kind_of_order_is_decided_in_this_method": true, "net_moment_μB_per_formula_unit": 0.0, "formation_energy_with_spin_orbit_eV_per_atom": -1.885, "band_gap_with_spin_orbit_eV": 0.0, "states_at_fermi_level_with_spin_orbit_per_eV_per_atom": 0.25, "dimensions_of_bonding": 3, "is_polar": false, "nearest_neighbours_Å": {"Ir–O": 1.88, "Li–O": 1.98, "Sc–O": 2.07}, "neighbours": {"Li": "8 O (3 at 1.98 to 2.01, 1 at 2.28 and 4 at 2.58 to 2.73 Å) [1 more O at 3.14 Å]", "Sc": "6 O (2 at 2.07, 2 at 2.08 and 2 at 2.11 Å) [ScO₆ octahedron]", "Ir": "6 O (2 at 1.88, 2 at 1.89 and 2 at 1.90 Å) [IrO₆ octahedron]", "O1": "1 Ir at 1.90 Å, 2 Li at 1.98 and 2.28 Å and 1 Sc at 2.08 Å", "O2": "1 Ir at 1.88 Å, 3 Li (1 at 2.01, 1 at 2.58 and 1 at 2.73 Å) and 1 Sc at 2.07 Å", "O3": "1 Ir at 1.89 Å, 3 Li (1 at 2.01, 1 at 2.65 and 1 at 2.71 Å) and 1 Sc at 2.11 Å"}, "shortest_distances_of_other_pairs_Å": {"Li–Sc": 3.1, "Li–Ir": 3.14, "Li–Li": 3.64, "Sc–Ir": 3.69}, "lowest_mixture_of_other_formulas": [{"formula": "Li4IrO5", "space_group": "P-1", "share_of_atoms": 0.455, "formation_energy_eV_per_atom": -1.69, "structure_is_by_analogy": true}, {"formula": "Sc2O3", "space_group": "Ia-3", "share_of_atoms": 0.25, "formation_energy_eV_per_atom": -3.857, "structure_is_from": "the Materials Project"}, {"formula": "LiIr3O8", "space_group": "P2_1/c", "share_of_atoms": 0.218, "formation_energy_eV_per_atom": -1.024, "structure_is_by_analogy": true}, {"formula": "O2", "space_group": "C2/m", "share_of_atoms": 0.077, "formation_energy_eV_per_atom": -0.028, "structure_is_from": "the Materials Project"}], "energy_above_that_mixture_meV_per_atom": 84}, "notes_on_the_results": {"notes": ["The states at the Fermi level are averaged over about 0.1 eV. Its bands overlap so little that this average may be what gives it most of them, so they and the Sommerfeld coefficient are only rough.", "Through its 8 O, Li shares faces with 1 Sc and 1 Ir, edges with 4 Li, 2 Sc and 2 Ir, and corners with 6 Li, 1 Sc and 1 Ir. Through its 6 O, Sc shares faces with 2 Li, edges with 4 Li, and corners with 2 Li and 6 Ir. Through its 6 O, Ir shares faces with 2 Li, edges with 4 Li, and corners with 2 Li and 6 Sc.", "It has no gap, as the valence and conduction bands overlap, by at least 0.14 eV.", "With spin–orbit coupling it has no gap, as the valence and conduction bands overlap by at least 0.11 eV. Without it there is none, as they overlap by at least 0.14 eV. The two overlaps come from different k-points, so a change in them needn't all be the coupling's.", "With the coupling, single spins ended up to 50° from their starting order and axis, so its changes include that.", "With spin–orbit coupling, Ir's spin density can point many ways within each atom, and r²SCAN has no unique form for that. The run with it takes the locally collinear form, which follows the spin's direction at each point. The gap and Ir's spin can depend strongly on that choice, and on the code. The projected form, which is our DFT code's default and takes only the spin along one axis, tends to give narrower gaps, and the multicollinear form wider ones. None is known to be the most accurate. We haven't tested this form's energies or densities of states against another code."]}, "run_times": {"relaxation_and_ground_state": ["The learned potential PET-MAD, first guess at the structure, which DFT may not use (20 atoms): 13 s on 4 vCPUs (AMD EPYC).", "Our DFT code, r²SCAN single point, 2 runs (20 atoms): 19 s (96 k-points, light settings) and 34 s (54 k-points, spin-polarised) on 4 vCPUs (Intel Xeon).", "Our DFT code, r²SCAN single point, 16 runs (spin-polarised): from 7 s (20 atoms, 96 k-points, light settings) to 67 s (40 atoms, 240 k-points) on 16 vCPUs (Intel Xeon), summing to 6.8 min.", "Our DFT code, r²SCAN relaxation, 2 runs (spin-polarised): 47 s (20 atoms, 200 k-points, 6 steps) and 2.2 min (40 atoms, 96 k-points, 5 steps) on 16 vCPUs (Intel Xeon).", "Our DFT code, r²SCAN single point with band energies, 3 runs (40 atoms, 240 k-points, spin-polarised): from 80 s (bands at 61 k-points) to 3.5 min (bands at 184 k-points) on 16 vCPUs (Intel Xeon), summing to 6.3 min.", "Our DFT code, r²SCAN single point with band energies (40 atoms, 54 k-points, bands at 14 k-points, with the density of states on a finer mesh, spin-polarised): 90 s on 16 vCPUs (Intel Xeon).", "Our DFT code, r²SCAN+SOC single point with band energies (40 atoms, 54 k-points, bands at 14 k-points, with a search for the band edges over many further k-points, with the density of states on a finer mesh): 9.8 min on 16 vCPUs (Intel Xeon).", "Together these used 7.4 vCPU-hours."]}}